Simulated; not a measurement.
{"formula": "Ca2Rh5ZnP2", "space_group": "P4/mbm", "property": "optical response and colour of a metal", "method": {"name": "r²SCAN", "program": "dft", "known_error": "In our tests on 21 metals, its reflectance near 633 nm missed the measured one by 4 percentage points in the median, but by 19 to 28 in copper, TiN and AuAl₂, and in an earlier test by 38 in VN."}, "notes": ["The spectrum is that of independent particles, without local fields or spin–orbit coupling. The free electrons' damping isn't calculated, but taken as 0.1 eV. The transitions between bands are smeared by 0.1 eV, and their lifetimes, which would smooth peaks and dips, are left out.", "A reflectance is a flat surface's at normal incidence, and the colour is that of its mirror reflection in daylight. They and ε are means over polarisations. The film is free-standing and has that mean ε, and the sunlight is AM1.5G. The sphere is far smaller than the wavelength, and a value for a range is a mean over photon energy.", "The lowest plasmon is taken as the first energy at which ε₁ rises through zero with an ε₂ under 2, or under 5 if that zero is sharp. The strongest peak of energy loss can lie far higher. Over 8 eV ε₁ often grazes zero, so the plasmon can be many eV wide, and another zero could have counted. Its energy hasn't been tested against measurement."], "values": {"unscreened_plasma_energy_of_free_electrons_eV": 2.97, "least_unscreened_plasma_energy_over_polarisations_eV": 1.84, "polarisation_of_plasmon_and_onset": "along c", "lowest_plasmon_eV": 18.04, "interband_onset_eV": null, "reflectance_percent": {"450 nm": 46, "550 nm": 53, "633 nm": 54, "650 nm": 53}, "permittivity_at_633_nm": {"ε1": 0.41, "ε2": 21}, "interband_ε2": {"0.5 eV": 50, "0.75 eV": 33, "1 eV": 38, "1.25 eV": 28, "1.5 eV": 22, "2 eV": 20, "3 eV": 9.3, "5 eV": 6.9}, "colour_CIELAB": {"L*": 78, "a*": -1, "b*": 7, "C*": 7}, "sunlight_absorbed_by_an_opaque_piece_percent": 45, "daylight_through_a_10_nm_film_percent": 27, "width_of_hyperbolic_range_eV": 0.0, "absorption_of_a_small_sphere_in_water_um2_per_um3": {"400 to 700 nm": 19, "700 to 1350 nm": 5.3}, "mean_interband_ε2_from_800_to_2500_nm": 33}, "structure": {"cell": {"a": 9.695, "c": 3.315}, "sites": [["Ca", "4g", 0.1728, 0.6728, 0], ["Rh", "2c", 0, 0.5, 0.5], ["Rh", "8j", 0.0699, 0.2143, 0.5], ["Zn", "2a", 0, 0, 0], ["P", "4g", 0.3727, 0.8727, 0]], "relaxed_in": "r²SCAN", "starting_structure": "a calculated one from the Alexandria database"}, "ground_state": {"method": "r²SCAN", "program": "dft", "energy_above_hull_meV_per_atom": 3, "magnetic_order": "none"}, "notes_on_the_results": {"notes": ["The free electrons' plasma energy is 2.97 eV (1.8 across c and 4.4 along c). The plasmon is given for light polarised along c, where the crystal conducts best. That polarisation's ε₁ first rises through zero at 0.85 eV, but with an ε₂ of 40 that is too damped to count as a plasmon. The lowest zero that is sharp, or has little loss, is the plasmon at 18.04 eV.", "For light polarised along c, the ε₂ of the transitions between bands is already over 1 at 0.3 eV, the lowest energy that is looked at, so no onset is given. A clear window, in which it stays under 1 just above the plasmon, is looked for only where the plasmon lies under 5 eV.", "At 633 nm, by axis, ε is 0.74 + 19i across c and −0.25 + 23i along c. Depending on the polarisation, it reflects 52% across c and 56% along c, a contrast of 4 points.", "The absorption of a small sphere of it in water has no strong, clear peak between 0.5 and 5 eV, but rises to 53 μm² per μm³ by 5 eV. The sphere's plasmon needs ε₁ near −3.5 and a small ε₂.", "From 7.15 eV to 8 eV, the highest that is looked at, ε₁ is negative for one polarisation and positive for another, and that is the widest of several such stretches. But to count as hyperbolic it has to be larger in size than ε₂ in both, and no such range is 0.05 eV wide. Within that stretch it comes nearest at 7.68 eV, where ε is 0.85 + 4.5i across c and −2.4 + 5.5i along c."]}, "run_times": {"this_property": ["r²SCAN single point with independent-particle optics (20 atoms, 224 k-points, 112-point k-mesh for the optics, 295 bands, k·p interpolation between the k-points): 3.4 min on 4 vCPUs (AMD EPYC)."]}}